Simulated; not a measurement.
{"formula": "CaY2O4", "space_group": "Cmcm", "property": "point defect", "of": {"defect": "interstitial H"}, "method": {"name": "HSE06 supercell at one k-point, with the atoms held where r²SCAN left them after a search in PBEsol, and corrected for its size", "program": "VASP 6.6.1, with our DFT code for the band gap and the permittivities, and pydefect 0.10.1 for the correction", "known_error": "Hydrogen's levels were 0.09 eV from measured ones on average in eight semiconductors, though in wide gaps it came out deep where a shallow state is also seen."}, "notes": ["Charges from +1 to −1 were calculated, in a supercell of 70 atoms whose images lie 9.9 Å apart. There, at one mean-value k-point, away from Γ, VASP relaxed eleven defect structures with PBEsol, and then, with r²SCAN, the best at each charge that the defect held. A relaxation stops, often at its first step in the second functional, once it is predicted to gain under 4 meV more in the first or 8 meV in the second, and that gain is counted. One that runs out of steps may have up to 50 meV left. The size correction (after Kumagai and Oba) uses a static permittivity of 17 to 45 by axis.", "Only its likeliest places were calculated, so a lower one may have been missed. Only the nearest neighbours are listed, so longer bonds may be left out.", "The remaining notes are on the crystal's structure and ground state.", "The gap in r²SCAN is typically 20 to 30% too narrow, by our tests."], "caution": "Some of these results are doubtful; see the notes after them.", "values": {"host_band_gap_eV": 4.72, "stable_charges": [1, -1], "transition_levels": [{"charges": "+1/-1", "above_valence_band_eV": 3.95, "below_conduction_band_eV": 0.77}]}, "structure": {"cell": {"a": 3.299, "b": 10.991, "c": 10.884}, "sites": [["Ca", "4c", 0, 0.1122, 0.25], ["Y", "8f", 0, 0.3677, 0.0745], ["O", "4a", 0, 0, 0], ["O", "4c", 0, 0.4673, 0.25], ["O", "8f", 0, 0.2673, 0.6133]], "relaxed_in": "r²SCAN", "starting_structure": "a calculated one from the Materials Project"}, "ground_state": {"method": "r²SCAN", "program": "our DFT code", "energy_above_hull_meV_per_atom": 74, "magnetic_order": "none"}, "notes_on_the_results": {"notes": ["VASP then ran HSE06 on three of the defect's structures and on the perfect cell, with the atoms held. Those are the states that were stable in r²SCAN or might become so, and the hybrid hasn't tested any other charge. The valence-band top is the perfect cell's highest level, moved by r²SCAN's step from its k-point to the true top, and the gap of 4.7 eV is HSE06's by our DFT code.", "As the Fermi level rises through the gap, the defect's charge goes from +1 to −1. (+1/−1) lies 3.95 eV above the valence-band top and 0.77 eV below the conduction-band bottom. It takes more than one electron at once (negative U), and there the charge 0 lies 0.75 eV higher by a hydrogen-like estimate.", "Counting from the valence-band top, the study from r²SCAN's energies, in the same gap, has (+1/−1) at 3.86 eV.", "At a charge of +1, it has 1 O at 1.04 Å. At a charge of −1, it has 2 Y at 1.94 Å, 1 Ca at 1.98 Å and 1 O at 2.25 Å.", "HSE06 often makes so wide a gap too narrow, by a few tenths of an eV or, in the widest, by over 2 eV, so levels may lie further from one edge or both than is given, and one just inside the true gap may be missed.", "The remaining notes are on the crystal's structure and ground state.", "Another structure of this formula, one from the Materials Project in space group Fd-3m, lies 17 meV per atom below the crystal."]}, "run_times": {"this_property": ["Our DFT code, r²SCAN single point (14 atoms, 81 k-points): 7 s on 4 vCPUs (AMD EPYC).", "Our DFT code, HSE06 single point (14 atoms, 24 k-points): 10 s on 16 vCPUs (AMD EPYC).", "Our DFT code, r²SCAN single point with band energies (14 atoms, 96 k-points, bands at 4 k-points): 7 s on 4 vCPUs (AMD EPYC).", "Our DFT code, r²SCAN DFPT Γ-point phonons, permittivity and Born charges with their ground state (14 atoms, 81 k-points, further k-points of its own for the field's response): 35 s on 16 vCPUs (AMD EPYC).", "pydefect, finite-size charge corrections, 15 runs: 2 to 3 s each on 4 vCPUs (AMD EPYC), summing to 38 s.", "Its runs, timed or not, include those on the perfect crystal, and the semilocal search for the defect's structures."]}}